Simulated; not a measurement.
{"formula": "SrMgSnSe4", "space_group": "Fdd2", "property": "Bader charges", "method": {"name": "r²SCAN+rVV10, with Bader's analysis of the density", "program": "our DFT code", "known_error": "In our tests on over 100 crystals, our DFT code's and VASP's mean charges of an element differed by 0.01 e in the median, and by about 0.3 e at most, in perchlorates, where our DFT code's match a calculation with all the electrons."}, "notes": ["Sites are numbered by element in the order of the structure's list, and are given only where an element's atoms differ by 0.05 e or more.", "A Bader charge is not an oxidation state: in a salt it's usually smaller, and in an alloy it also counts how the atoms share the space.", "Our own script averages the atoms' charges, and gives any maximum of the density on a bond between two like atoms of a non-metal or metalloid to those atoms.", "The values leave out spin–orbit coupling.", "The remaining notes are on the crystal's structure and ground state.", "The gap in r²SCAN+rVV10 is typically 20 to 30% too narrow, by our tests."], "values": {"mean_charges_e": {"Sr": 1.56, "Mg": 1.65, "Sn": 1.28, "Se": -1.12}, "charges_of_unlike_sites_e": {"Se1": -1.11, "Se2": -1.17, "Se3": -1.15, "Se4": -1.08, "Se5": -1.11, "Se6": -1.11, "Se7": -1.11, "Se8": -1.12}, "mean_basin_volumes_Å3": {"Sr": 20.1, "Mg": 6.9, "Sn": 20.1, "Se": 37.7}}, "structure": {"cell": {"a": 21.787, "b": 21.918, "c": 13.425}, "sites": [["Sr", "8a", 0, 0, 0], ["Sr", "8a", 0, 0, 0.496], ["Sr", "16b", 0.0018, 0.2473, 0.9976], ["Mg", "16b", 0.0732, 0.3745, 0.283], ["Mg", "16b", 0.1126, 0.3764, 0.7501], ["Sn", "16b", 0.0693, 0.1252, 0.2067], ["Sn", "16b", 0.1151, 0.1246, 0.7473], ["Se", "16b", 0.0319, 0.1232, 0.8767], ["Se", "16b", 0.0328, 0.3758, 0.6137], ["Se", "16b", 0.037, 0.3743, 0.1026], ["Se", "16b", 0.0389, 0.1268, 0.3875], ["Se", "16b", 0.1231, 0.2147, 0.6286], ["Se", "16b", 0.1236, 0.0365, 0.6249], ["Se", "16b", 0.124, 0.0348, 0.1288], ["Se", "16b", 0.1241, 0.2146, 0.1257]], "relaxed_in": "r²SCAN+rVV10", "starting_structure": "a measured one from the Crystallography Open Database"}, "ground_state": {"method": "r²SCAN+rVV10", "program": "our DFT code", "energy_above_hull_meV_per_atom": 4, "magnetic_order": "none"}, "run_times": {"this_property": ["Our DFT code, r²SCAN+rVV10 single point with Bader charges (56 atoms, 3×3×3 k-mesh): 2.2 min on 16 vCPUs (AMD EPYC)."]}}